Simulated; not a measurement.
{"formula": "Cu2GaAlO4", "space_group": "P-3m1", "property": "self-trapping of a carrier as a small polaron", "of": {"carrier": "hole"}, "method": {"name": "r²SCAN supercell at one k-point, searched from several distortions in PBEsol, with the carrier's self-interaction avoided by taking its energy from an orbital of the distorted, neutral cell and its forces from a run with a twentieth of it", "program": "VASP 6.6.1, with our DFT code for the permittivities", "known_error": "In 34 cases in oxides and halides, of which only three were free holes, it agreed with measurement on whether a carrier traps itself."}, "notes": ["A starting distortion around a single atom was calculated for Cu and O, and for no other element.", "Only a few of the crystal's bonds and sites were distorted, so a trap elsewhere isn't ruled out.", "The remaining notes are on the crystal's structure and ground state.", "r²SCAN binds monovalent Cu in oxides too weakly against divalent Cu and the metal, by about 0.1 eV for each Cu atom in our test against measurement. So it makes Cu₂O unstable against CuO and Cu, though the real one is stable.", "r²SCAN puts Cu's and Ag's filled d levels too high, so such a compound's gap is typically 0.8 to 1.5 eV too narrow, and can close."], "values": {"trapping_energy_eV": 0.0}, "structure": {"cell": {"a": 2.905, "c": 11.375}, "sites": [["Cu", "2d", "1/3", "2/3", 0.2534], ["Ga", "1a", 0, 0, 0], ["Al", "1b", 0, 0, 0.5], ["O", "2d", "1/3", "2/3", 0.0905], ["O", "2d", "1/3", "2/3", 0.4167]], "relaxed_in": "r²SCAN", "starting_structure": "a calculated one from the Open Quantum Materials Database"}, "ground_state": {"method": "r²SCAN", "program": "our DFT code", "energy_above_hull_meV_per_atom": 10, "magnetic_order": "none"}, "notes_on_the_results": {"notes": ["The supercell has 96 atoms, and its images lie 10.1 Å apart. In that cell, at one mean-value k-point, away from Γ, VASP relaxed six starting distortions with PBEsol, in which none bound the hole, and then the likeliest of them with r²SCAN. In r²SCAN, at that k-point, the undistorted cell's highest filled orbital is 88% on Cu and 12% on O, counting only what lies within spheres about the atoms.", "No self-trapped hole was found. From the likeliest starting structure it spread too far to count as localised in both functionals, even when the forces that it exerts on the atoms were artificially increased. So the trapping energy is given as 0. A large polaron, wider than the cell, isn't ruled out."]}, "run_times": {"this_property": ["Our DFT code, r²SCAN single point (8 atoms, 128 k-points): 5 s on 4 vCPUs (AMD EPYC).", "Our DFT code, r²SCAN DFPT Γ-point phonons, permittivity and Born charges with their ground state (8 atoms, 225 k-points, further k-points of its own for the field's response): 20 s on 16 vCPUs (AMD EPYC).", "pydefect, finite-size charge corrections, 2 runs: 4 s each on 4 vCPUs (AMD EPYC)."]}}